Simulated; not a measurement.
{"formula": "LiScSi2O6", "space_group": "C2/c", "property": "electric field gradients and quadrupole couplings", "method": {"name": "r²SCAN", "program": "dft", "known_error": "In our tests on 74 crystals, 83 quadrupole couplings of various elements lay typically 10% from the measured ones, and within 25% four times in five, though small ones can be far off."}, "notes": ["The gradients are for atoms at rest. Vzz is the tensor's principal value of largest size. A coupling is the size of eQVzz/h, for the isotope's tabulated quadrupole moment Q (Stone, IAEA, INDC(NDS)-0833, 2021). A site's number counts its element's sites in the structure's order.", "The remaining notes are on the crystal's structure and ground state.", "The gap in r²SCAN is typically 20 to 30% too narrow, by our tests."], "structure": {"cell": {"a": 9.783, "b": 8.986, "c": 5.359, "beta": 110.36}, "sites": [["Li", "4e", 0, 0.2545, 0.25], ["Sc", "4e", 0, 0.6065, 0.25], ["Si", "8f", 0.2002, 0.0866, 0.7225], ["O", "8f", 0.1212, 0.4159, 0.1583], ["O", "8f", 0.1279, 0.2483, 0.6499], ["O", "8f", 0.1455, 0.0102, 0.948]], "relaxed_in": "r²SCAN", "starting_structure": "a measured one from the Crystallography Open Database"}, "values": {"sites": {"Li": {"Vzz_1e21_V_per_m2": -0.168, "asymmetry": 0.17, "isotope": "7Li", "quadrupole_coupling_size_MHz": 0.162, "highest_NQR_line_MHz": 0.081}, "Sc": {"Vzz_1e21_V_per_m2": -1.25, "asymmetry": 0.73, "Vzz_axis": "at 55° to its shortest bond (to O)", "isotope": "45Sc", "quadrupole_coupling_size_MHz": 6.65, "highest_NQR_line_MHz": 1.34}, "Si": {"Vzz_1e21_V_per_m2": -2.42, "asymmetry": 0.45}, "O1": {"Vzz_1e21_V_per_m2": 4.91, "asymmetry": 0.39, "isotope": "17O", "quadrupole_coupling_size_MHz": 3.04, "highest_NQR_line_MHz": 0.886}, "O2": {"Vzz_1e21_V_per_m2": 4.82, "asymmetry": 0.3, "isotope": "17O", "quadrupole_coupling_size_MHz": 2.98, "highest_NQR_line_MHz": 0.879}, "O3": {"Vzz_1e21_V_per_m2": 8.9, "asymmetry": 0.03, "isotope": "17O", "quadrupole_coupling_size_MHz": 5.51, "highest_NQR_line_MHz": 1.65}}}, "ground_state": {"method": "r²SCAN", "program": "dft", "energy_above_hull_meV_per_atom": 0, "magnetic_order": "none"}, "run_times": {"this_property": ["r²SCAN single point with electric field gradients (20 atoms, 175 k-points): 6 s on 16 vCPUs (AMD EPYC)."]}}